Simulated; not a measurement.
{"formula": "Ba8Bi4OF2", "space_group": "I4/mmm", "property": "electric field gradients and quadrupole couplings", "method": {"name": "r²SCAN+rVV10", "program": "dft", "known_error": "In our tests on 74 crystals, 83 quadrupole couplings of various elements lay typically 10% from the measured ones, and within 25% four times in five, though small ones can be far off."}, "notes": ["The gradients are for atoms at rest. Vzz is the tensor's principal value of largest size. A coupling is the size of eQVzz/h, for the isotope's tabulated quadrupole moment Q (Stone, IAEA, INDC(NDS)-0833, 2021, and for Bi arXiv:2503.19488). A site's number counts its element's sites in the structure's order. The gradients are calculated with harder PAW data than usual, which can change the gradients at elements other than Bi by about a tenth.", "Spin–orbit coupling is left out, which can move the gradients at and beside Bi. In our tests it moved some heavy elements' by next to nothing, and Bi's in Bi₂Se₃ by over half.", "The remaining notes are on the crystal's structure and ground state.", "Without spin–orbit coupling, the gap in r²SCAN+rVV10 of a compound of Pb, Bi or Po can be far wider than the real one, as it is in PbTe and Bi₂Te₃.", "With spin–orbit coupling a gap in r²SCAN+rVV10 is usually too narrow, so it needn't be nearer the real one than the gap without."], "structure": {"cell": {"a": 5.23, "c": 38.302}, "sites": [["Ba", "4c", 0, 0.5, 0], ["Ba", "4d", 0, 0.5, 0.25], ["Ba", "4e", 0, 0, 0.0836], ["Ba", "4e", 0, 0, 0.3404], ["Bi", "4e", 0, 0, 0.1787], ["Bi", "4e", 0, 0, 0.4329], ["O", "2a", 0, 0, 0], ["F", "4e", 0, 0, 0.2714]], "relaxed_in": "r²SCAN+rVV10", "starting_structure": "a calculated one, made by putting other elements into a structure from the Materials Project or the Crystallography Open Database and relaxing it with the learned potential PET-OMat"}, "values": {"sites": {"Ba1": {"Vzz_1e21_V_per_m2": -20.4, "asymmetry": 0.38, "isotope": "137Ba", "quadrupole_coupling_size_MHz": 116, "highest_NQR_line_MHz": 59.6}, "Ba2": {"Vzz_1e21_V_per_m2": -4.32, "asymmetry": 0.0, "isotope": "137Ba", "quadrupole_coupling_size_MHz": 24.6, "highest_NQR_line_MHz": 12.3}, "Ba3": {"Vzz_1e21_V_per_m2": 1.38, "asymmetry": 0.0, "isotope": "137Ba", "quadrupole_coupling_size_MHz": 7.9, "highest_NQR_line_MHz": 3.95}, "Ba4": {"Vzz_1e21_V_per_m2": -6.41, "asymmetry": 0.0, "isotope": "137Ba", "quadrupole_coupling_size_MHz": 36.6, "highest_NQR_line_MHz": 18.3}, "Bi1": {"Vzz_1e21_V_per_m2": -9.36, "asymmetry": 0.0, "Vzz_axis": "along c (along its bonds to Ba and F)", "isotope": "209Bi", "quadrupole_coupling_size_MHz": 95.5, "highest_NQR_line_MHz": 15.9}, "Bi2": {"Vzz_1e21_V_per_m2": -8.84, "asymmetry": 0.0, "Vzz_axis": "along c (towards a neighbouring Ba)", "isotope": "209Bi", "quadrupole_coupling_size_MHz": 90.2, "highest_NQR_line_MHz": 15.0}, "O": {"Vzz_1e21_V_per_m2": 5.65, "asymmetry": 0.0, "isotope": "17O", "quadrupole_coupling_size_MHz": 3.5, "highest_NQR_line_MHz": 1.05}, "F": {"Vzz_1e21_V_per_m2": -2.11, "asymmetry": 0.0}}}, "ground_state": {"method": "r²SCAN+rVV10", "program": "dft", "energy_above_hull_meV_per_atom": 7, "magnetic_order": "none"}, "notes_on_the_results": {"notes": ["By Löwdin's projections, Bi1's p orbital along the axis of Vzz holds 1.34 electrons, and the two across it 1.33 each on average; Bi2's p orbital along the axis of Vzz holds 1.33 electrons, and the two across it 1.32 each on average. These counts move charge from anions to cations, so they compare only between sites with like neighbours, and to about 0.03 electron. In our tests an imbalance of under 0.2 electron followed the gradient poorly."]}, "run_times": {"this_property": ["r²SCAN+rVV10 single point with electric field gradients (15 atoms, 81 k-points, 800 eV cutoff): 2.6 min on 4 vCPUs (AMD EPYC).", "r²SCAN+rVV10 single point (15 atoms, 81 k-points): 35 s on 4 vCPUs (AMD EPYC).", "Together these used 13 vCPU-minutes."]}}